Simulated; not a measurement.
{"formula": "TaOI2Br", "space_group": "C2/m", "property": "band gap", "method": {"name": "HSE06, without phonons or spin–orbit coupling, but for the values that name the coupling", "program": "dft", "known_error": "We have no test on such crystals, and in our tests on other compounds of early transition metals HSE06 was usually wider than the measured gap, mostly an edge of absorption, by 0.4 to 1.0 eV."}, "notes": ["HSE06's band edges were sought on its k-mesh, at points where the ground state's bands lie at or near their edges, and where its own levels pointed to a narrower gap. So a place that symmetry doesn't fix is usually taken from those bands, and is only rough.", "The change that spin–orbit coupling makes to the gap is from HSE06 made self-consistent with it.", "Coordinates of k are in the reciprocal axes of the conventional cell."], "values": {"band_gap_eV": 1.97, "gap_type": "direct", "valence_top_at": "near k = (0.28, 0, −0.04)", "conduction_bottom_at": "near k = (0.28, 0, −0.04)", "least_direct_gap_eV": 1.97, "band_gap_with_spin_orbit_eV": 1.87, "least_direct_gap_with_spin_orbit_eV": 1.87}, "structure": {"cell": {"a": 14.419, "b": 3.845, "c": 12.518, "beta": 122.71}, "sites": [["Ta", "4i", 0.1333, 0, 0.2034], ["O", "4i", 0.3745, 0, 0.8111], ["I", "4i", 0.1065, 0, 0.9557], ["I", "4i", 0.3506, 0, 0.313], ["Br", "4i", 0.118, 0, 0.3879]], "relaxed_in": "r²SCAN+rVV10", "starting_structure": "a calculated one, made by putting other elements into a structure from the Materials Project or the Crystallography Open Database and relaxing it with the learned potential PET-OMat"}, "ground_state": {"method": "r²SCAN+rVV10", "program": "dft", "energy_above_hull_meV_per_atom": 7, "band_gap_eV": 1.37, "band_gap_with_spin_orbit_eV": 1.3, "magnetic_order": "none"}, "notes_on_the_results": {"notes": ["The valence bands are as high at the zone-boundary point k = (1, 0, −0.5), to within 0.01 eV.", "The conduction bands are as low at Γ, to within 0.01 eV."]}, "run_times": {"this_property": ["HSE06 single point with band energies, 2 runs (10 atoms): 11 s (24 k-points, bands at 3 k-points) and 18 s (54 k-points, bands at 6 k-points) on 16 vCPUs (AMD EPYC).", "HSE06+SOC single point with band energies (10 atoms, 24 k-points, bands at 3 k-points): 1.8 min on 16 vCPUs (AMD EPYC).", "Together these used 37 vCPU-minutes."]}}